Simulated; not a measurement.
{"formula": "BaGa2GeS6", "space_group": "P1", "property": "elastic stiffness", "method": {"name": "r²SCAN, from the stresses under strains of about 1% with the atoms relaxed, at 0 K", "program": "dft", "known_error": "In our tests of r²SCAN on semiconductors and insulators without moments, the bulk modulus was typically 6% from the measured one (167 crystals), and the shear modulus 4%, mostly too high (57)."}, "notes": ["The constants are the independent ones, in Voigt's notation, with x along a and y in the plane of a and b.", "The first three moduli are a polycrystal's, as Hill's means of Reuss's and Voigt's bounds, and they give the sound speeds and the Debye temperature. The hydrostatic bulk modulus is a single crystal's, in the limit of zero pressure. The minimum conductivity is Cahill's estimate of what vibrations alone would carry in the same solid fully disordered, at high temperature, and isn't the crystal's.", "An elastically stable crystal can still have unstable vibrations.", "The remaining notes are on the crystal's structure and ground state.", "The gap in r²SCAN is typically 20 to 30% too narrow, by our tests."], "structure": {"cell": {"a": 6.245, "b": 6.287, "c": 6.389, "alpha": 99.55, "beta": 102.36, "gamma": 99.21}, "sites": [["Ba", "1a", 0, 0, 0], ["Ga", "1a", 0.2026, 0.4759, 0.5876], ["Ga", "1a", 0.4652, 0.6126, 0.174], ["Ge", "1a", 0.6181, 0.1887, 0.4479], ["S", "1a", 0.1296, 0.5603, 0.2535], ["S", "1a", 0.2946, 0.1356, 0.5388], ["S", "1a", 0.4277, 0.7439, 0.8619], ["S", "1a", 0.5659, 0.2763, 0.1216], ["S", "1a", 0.748, 0.8777, 0.4159], ["S", "1a", 0.8837, 0.4138, 0.7164]], "relaxed_in": "r²SCAN", "starting_structure": "a calculated one from the Materials Project"}, "values": {"bulk_modulus_GPa": 35.4, "shear_modulus_GPa": 18.4, "young_modulus_GPa": 47.0, "poisson_ratio": 0.28, "elastically_stable": true, "elastic_constants_GPa": {"C11": 72.5, "C12": 20.4, "C13": 12.3, "C22": 69.2, "C23": 21.3, "C33": 72.4, "C44": 21.1, "C55": 11.4, "C66": 18.0, "C14": 4.6, "C15": -0.6, "C16": 5.6, "C24": 4.5, "C25": 1.8, "C26": -8.3, "C34": -3.4, "C35": 6.4, "C36": 1.9, "C45": 3.1, "C46": 1.2, "C56": 3.5}, "density_g_per_cm3": 3.8, "hydrostatic_bulk_modulus_GPa": 35.0, "bulk_modulus_bounds_GPa": [35.0, 35.8], "shear_modulus_bounds_GPa": [16.0, 20.8], "universal_anisotropy_index": 1.5, "bulk_over_shear_modulus": 1.93, "young_moduli_along_x_y_z_GPa": [60.7, 51.7, 59.7], "linear_compressibilities_along_x_y_z_per_TPa": [9.47, 9.03, 10.0], "longitudinal_sound_speed_km_per_s": 3.97, "transverse_sound_speed_km_per_s": 2.2, "mean_sound_speed_km_per_s": 2.45, "debye_temperature_K": 254, "minimum_lattice_thermal_conductivity_W_per_m_K": 0.56}, "measured": ["Measured on BaGa2GeS6 (trigonal, R3): density 3.902 g/cm³ (X-ray density).", "Measured on BaGa2GeS6 (trigonal, R3): density 3.902 g/cm³ (calculated from lattice parameters, X-ray).", "Measured on BaGa2GeS6 (trigonal, R3): density 3.89 g/cm³ (X-ray density)."], "ground_state": {"method": "r²SCAN", "program": "dft", "energy_above_hull_meV_per_atom": 0, "magnetic_order": "none"}, "run_times": {"this_property": ["r²SCAN relaxation in a fixed cell for the elastic constants, 7 runs (10 atoms, 96 k-points): from 17 s (5 steps) to 30 s (4 steps) on 16 vCPUs, summing to 2.7 min.", "r²SCAN relaxation in a fixed cell for the elastic constants, 6 runs (10 atoms, 96 k-points): from 32 s (2 steps) to 1.7 min (5 steps) on 4 vCPUs, summing to 7.1 min.", "Together these used 71 vCPU-minutes."]}}